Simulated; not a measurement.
{"material": "amorphous Fe₅₁Co₃₄Ta₁₅", "nominal_atomic_percent": {"Co": 34.0, "Fe": 51.0, "Ta": 15.0}, "how_its_cells_were_made": "The learned potential PET-OMat-S 1.0 cooled 4 melts of about 100 atoms (starting temperature 1800 to 2200 K) at 14 to 17 K/ps, with its pressure corrected to DFT's, to 45% of their starting temperature, and then to 300 K in a few ps. VASP, in r²SCAN at one k-point, with collinear spin from a ferromagnetic start, then relaxed each glass's atoms and volume at 0 K. So fast a quench leaves more disorder than a real glass has, and the composition may really crystallise or unmix.", "cell": "Number 1 of 4. One cell's values scatter about the glass's.", "atoms_in_the_cell": {"Co": 33, "Fe": 50, "Ta": 15}, "structure": {"method": "A learned potential's quench, relaxed in r²SCAN by VASP.", "cubic_cell_side_angstrom": 10.705, "positions_angstrom": {"Co": [[5.81, 5.96, 2.3], [10.64, 5.06, 5.56], [4.26, 1.35, 1.86], [1.4, 1.09, 8.35], [5.59, 3.31, 6.37], [0.03, 9.6, 3.25], [4.73, 3.53, 8.81], [8.95, 4.25, 9.67], [7.96, 2.01, 6.47], [4.33, 7.48, 3.86], [1.14, 2.69, 4.01], [2.93, 3.08, 2.65], [8.56, 0.15, 4.87], [10.18, 0.05, 1.07], [2.54, 6.41, 5.2], [8.64, 1.97, 8.8], [2.13, 7.43, 2.87], [7.39, 3.84, 7.89], [9.9, 2.38, 5.29], [9.37, 8.34, 8.28], [7.82, 2.13, 3.78], [4.66, 7.86, 9.1], [1.43, 2.18, 6.3], [2.3, 4.73, 1.05], [8.04, 6.85, 1.94], [6.5, 2.03, 1.59], [4.47, 9.68, 5.12], [6.31, 1.53, 8.23], [8.07, 0.07, 2.39], [5.92, 10.34, 1.16], [5.91, 0.43, 3.47], [6.55, 7.62, 0.24], [10.68, 8.64, 10.44]], "Fe": [[9.75, 10.58, 9.4], [8.34, 9.09, 0.63], [8.7, 8.56, 3.71], [6.93, 9.15, 5.4], [9.31, 5.72, 7.84], [6.03, 9.68, 9.65], [5.21, 7.55, 6.14], [1.4, 10.7, 10.39], [10.05, 1.27, 3.07], [0.0, 2.19, 9.87], [6.99, 6.67, 4.35], [5.19, 9.8, 7.32], [9.74, 3.67, 3.35], [1.22, 6.68, 0.59], [0.71, 0.41, 4.84], [6.67, 5.89, 6.87], [2.26, 10.42, 6.58], [3.69, 5.29, 3.04], [7.5, 4.4, 2.87], [7.45, 5.04, 0.64], [3.8, 9.69, 2.77], [0.23, 7.46, 4.37], [3.36, 10.31, 8.84], [2.44, 8.34, 9.89], [10.16, 0.79, 7.1], [2.17, 3.39, 8.24], [10.08, 9.33, 5.87], [1.66, 9.1, 1.45], [5.14, 5.35, 4.92], [1.85, 0.74, 2.22], [4.25, 5.41, 7.25], [5.08, 1.38, 10.23], [9.95, 5.07, 1.3], [0.72, 2.87, 1.55], [0.57, 4.59, 9.81], [1.54, 5.35, 7.28], [8.73, 7.21, 6.0], [9.24, 6.0, 3.7], [9.12, 6.75, 10.25], [3.67, 10.18, 0.44], [7.02, 7.88, 8.19], [10.25, 7.61, 1.95], [6.05, 0.94, 5.71], [0.47, 7.35, 6.64], [7.63, 0.62, 10.47], [0.86, 9.4, 8.21], [2.15, 8.97, 4.67], [0.68, 6.92, 8.93], [6.81, 3.07, 10.07], [10.24, 3.39, 7.53]], "Ta": [[8.85, 2.52, 1.07], [6.25, 8.61, 2.76], [3.32, 1.12, 4.46], [7.82, 10.31, 7.56], [3.9, 1.64, 7.38], [4.83, 4.05, 0.87], [4.04, 7.3, 1.03], [2.9, 7.89, 7.3], [3.09, 5.57, 9.55], [6.08, 5.67, 9.41], [2.69, 2.32, 10.52], [8.07, 4.32, 5.42], [2.99, 3.92, 5.41], [5.39, 3.08, 3.76], [1.09, 5.19, 3.21]]}}, "density": {"method": "The volume that VASP's r²SCAN gave after the learned potential's quench.", "known_error": "Against 31 measured amorphous metals it was 3% high on average, and its root-mean-square error in a change was 9%.", "g_per_cm3": 10.1}}